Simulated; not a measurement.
{"formula": "Fe3NiP2", "space_group": "Pmc2_1", "property": "magnetocrystalline anisotropy and orbital moments", "method": {"name": "r²SCAN with spin–orbit coupling, in the projected form, by second variation, summed by tetrahedra, without the spins' canting", "program": "dft", "known_error": "On 20 ferromagnetic metals in our tests, given their measured structures and orders, it had the measured easy direction for 16 and the anisotropy constant within a factor of two for 10, but another order can reverse its sign. r²SCAN has no unique form for spins that can tilt. On 60 random magnets with small cells, in the DFT code but with smearing, older PAW data and coarser k-meshes, the spin–orbit part in its multicollinear form, which we trust less, differed from the projected form's by a median of 21%, and had the other sign for 6."}, "notes": ["These values belong to the calculated collinear order, which may well not be the real one, and another order would have others.", "The anisotropy field is 2K/M, the magnetic hardness is √(K/μ₀M²), and the bound on the energy product is for a coercivity as large as that field.", "The anisotropy is for 0 K, and includes the dipolar energy. We haven't tested the orbital moments against measurements.", "An element's sites are numbered as they come in the structure.", "The remaining notes are on the crystal's structure and ground state.", "r²SCAN puts the magnetic metals Cr, Fe and Co too low in energy beside many of their compounds, so one that has been made can seem unstable, most of all where that element is among its competing phases.", "r²SCAN can give a metal moments that are too large, or that the real one lacks, and can choose the wrong order."], "caution": "The crystal's structure or ground state is in some doubt; see the notes after the results.", "values": {"anisotropy_constant_MJ_per_m3": 0.28, "anisotropy_energy_meV_per_magnetic_atom": 0.038, "easy_axis": "c", "hard_axis": "a", "direction_is_clear_of_the_k_point_error": true, "anisotropy_field_T": 0.95, "magnetic_hardness_parameter": 0.81, "bound_on_the_energy_product_kJ_per_m3": 105, "spin_magnetisation_T": 0.73, "orbital_moments_μB": {"spins along c": {"Fe1": 0.052, "Fe2": 0.018, "Fe3": 0.016, "Ni": 0.013}, "spins along b": {"Fe1": 0.041, "Fe2": 0.017, "Fe3": 0.013, "Ni": 0.014}}}, "structure": {"cell": {"a": 3.522, "b": 6.442, "c": 5.785}, "sites": [["Fe", "2a", 0, 0.0872, 0], ["Fe", "2a", 0, 0.3168, 0.3803], ["Fe", "2b", 0.5, 0.1831, 0.6733], ["Ni", "2b", 0.5, 0.4162, 0.0552], ["P", "2a", 0, 0.3698, 0.7583], ["P", "2b", 0.5, 0.1309, 0.2954]], "relaxed_in": "r²SCAN", "starting_structure": "a calculated one from the Materials Project"}, "ground_state": {"method": "r²SCAN", "program": "dft", "energy_above_hull_meV_per_atom": 57, "magnetic_order": "ferromagnetic", "kind_of_order_is_decided_in_this_method": false}, "notes_on_the_results": {"notes": ["Spin–orbit coupling is added to the collinear state by second variation. In r²SCAN the spin moments within atomic spheres are Fe1 2.46, Fe2 0.90, Fe3 0.67, Ni 0.29, P1 −0.04, P2 −0.04 μB.", "The easiest direction is c. Spins along b cost 0.0376 meV per magnetic atom more, and along a, the hardest, 0.0416. The barrier between the first two is K = 0.276 MJ/m³, to within about 0.030 from the k-points and how they are summed.", "In meV per magnetic atom, the energy along b less that along c is made of +0.0309 from spin–orbit coupling in second variation with smearing, +0.0002 from removing the smearing and +0.0065 from the dipolar fields between the atoms (without a sample's shape). Half the change in each element's spin–orbit energy is Fe +0.0391, Ni −0.0102, P −0.0009. That splits what two elements cause together equally between them, and would add up to the first part if second order were exact.", "Orbital moments are means over a site's atoms, projected on orthogonalised (Löwdin) atomic orbitals, in second variation, and positive where parallel to the atom's spin.", "The dipolar part is summed over the spin density of the run without spin–orbit coupling. It leaves out each atom's field on itself, taking an atom to be all the points that lie nearest to it. With touching spheres as the atoms, it would be +0.0064 meV per magnetic atom, in place of +0.0065.", "In its projected form, r²SCAN sees the spin density only along the direction that is being tested, so a tilt of the spins away from that direction has no exchange field. Symmetry lets the spins cant when they lie along some of these directions. The projected form leaves out the energy of that canting, which can exceed the whole anisotropy, and reverse its sign.", "The finest k-mesh has 3,024 points. The directions' energies are summed on it by tetrahedra, which have no smearing but converge more slowly with the k-mesh. The density, the spin and orbital moments and the elements' shares have a Gaussian smearing of 0.1 eV. The PAW data and the cutoff, of 561 eV, are the defaults of the DFT code.", "The remaining notes are on the crystal's structure and ground state.", "The magnetic order is undecided, since the lowest states are too close to rank with confidence."]}, "run_times": {"this_property": ["r²SCAN single point (12 atoms, 378 k-points, spin-polarised): 38 s on 8 vCPUs (Intel Xeon).", "NumPy and SciPy, dipolar sum over the spin density: 4 s on 8 vCPUs (Intel Xeon).", "r²SCAN single point with force-theorem magnetic anisotropy, continued from the converged state (12 atoms, 378 k-points, 3,024-point k-mesh for the non-self-consistent bands, spin-polarised): 4.8 min on 8 vCPUs (Intel Xeon).", "Together these used 44 vCPU-minutes."]}}